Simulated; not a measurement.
{"formula": "NaRuOBr4", "space_group": "C2/m", "property": "band gap", "method": {"name": "HSE06, without phonons or spin–orbit coupling", "program": "dft", "known_error": "In our tests HSE06 left no gap in two magnets that are measured to have one of about 1 eV or more."}, "notes": ["The calculation keeps the crystal's symmetry, so it could miss a gap that needs orbitals or charges to order, or atoms to pair.", "Spin–orbit coupling, which is left out, can open a gap in a partly filled 4d or 5d shell.", "An atomic sphere holds only a third to three quarters of a 4d or 5d ion's spin.", "The remaining notes are on the crystal's structure and ground state.", "Without a U, r²SCAN+rVV10 can turn an insulating oxide or halide with moments into a metal.", "r²SCAN+rVV10 can give a metal moments that are too large, or that the real one lacks, and can choose the wrong order."], "caution": "Some of these results are doubtful; see the notes after them.", "values": {"band_gap_eV": 0.0, "sizes_of_the_largest_moments_within_atomic_spheres_μB": {"Ru": 0.38}}, "structure": {"cell": {"a": 13.04, "b": 3.634, "c": 7.305, "beta": 107.86}, "sites": [["Na", "2a", 0, 0, 0], ["Ru", "2d", 0, 0.5, 0.5], ["O", "2c", 0, 0, 0.5], ["Br", "4i", 0.3545, 0, 0.1818], ["Br", "4i", 0.3648, 0, 0.6805]], "relaxed_in": "r²SCAN+rVV10", "starting_structure": "a calculated one, made by putting other elements into a structure from the Materials Project or the Crystallography Open Database and relaxing it with the learned potential PET-OMat"}, "ground_state": {"method": "r²SCAN+rVV10", "program": "dft", "energy_above_hull_meV_per_atom": 66, "band_gap_eV": 0.0, "magnetic_order": "antiferromagnetic", "kind_of_order_is_decided_in_this_method": false}, "notes_on_the_results": {"notes": ["HSE06's state is the lower of two that were found with the d or f orbitals filled differently, by 10 meV per atom.", "The remaining notes are on the crystal's structure and ground state.", "The magnetic order is undecided, since the lowest states are too close to rank with confidence."]}, "run_times": {"this_property": ["HSE06 single point with band energies (14 atoms, 48 k-points, bands at 9 k-points, spin-polarised): 67 s on 16 vCPUs (AMD EPYC).", "HSE06 single point with band energies (14 atoms, 48 k-points, bands at 9 k-points, spin-polarised): 39 s on 32 vCPUs (AMD EPYC).", "PBEsol+U single point, 2 runs (14 atoms, 8 k-points, spin-polarised): 5 to 7 s each on 4 vCPUs.", "PBEsol+U search for the lowest filling of the orbitals (14 atoms, 8 k-points, spin-polarised, light settings): 52 s on 4 vCPUs (Intel Xeon 6975P-C).", "Together these used 43 vCPU-minutes."]}}